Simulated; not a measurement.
{"material": "amorphous Mg₀.₈Ga₀.₂O₁.₁ on monolayer WSe₂", "family": "amorphous insulators on monolayer channels", "design": {"channel": "WSe2", "host": "Mg", "guest": "Ga", "share": 0.2, "nitrogen": 0}, "what": "one periodic stack of amorphous Mg₀.₈Ga₀.₂O₁.₁ and monolayer WSe₂, with two interfaces", "formula": "Ga14Mg56W12H8O81Se24", "method": "A stack is periodic, with one perfect trigonal prismatic sheet of 12 formula units between the two faces of a film of the insulator. The film was melted and quenched alone by the learned potential PET-MAD, with every mass set to 25 u, and four hydrogens on each face, which extra anions balance (two H₂O in an oxide). Restraints kept it within 21 Å, the anions apart, and each hydrogen on an anion near its face. That potential, with D3's dispersion, laid the sheet on the film and set the stack's height. Then r²SCAN+rVV10 relaxed its atoms for up to about eight steps at Γ, and r²SCAN at one other k-point lined up the sheet and the film's middle by the potentials at their atoms. The insulator's edges are medians over 6 cells of the glass alone, which PET-MAD quenched and r²SCAN relaxed. They are from PBE0 with 1/ε∞ of exact exchange, in one snapshot of PET-MAD's zero-point and 300 K vibrations. The sheet is cut from the 2H crystal, as r²SCAN+rVV10 relaxes that. Its edges are the free sheet's in HSE06, each moved as spin–orbit coupling moves r²SCAN's. The code is our DFT code, but for the crystal, the spin–orbit shifts and the glass's ε∞, which are VASP's.", "check_against_measurements": {"summary": "This method failed its check, against 20 barriers for holes by photoemission on MoS₂ and WS₂ of one or more layers. A change of insulator was 1.31 eV off (root mean square), where 0.5 was allowed and predicting no change gives 1.28. The values were 1.0 eV off, and the worst, one each of TiO₂ and ZnO, 2.5 eV. Three changes of channel on silica were 0.95 eV off, against 0.57. Six conduction edges by internal photoemission were from 0.4 eV too low to 1.4 eV too high. These figures are from before hydrogen was tethered to the anions in the melt. The channel's gap, which the barrier for electrons subtracts, is unchecked, as are the density, the permittivity and the bonds.", "properties": {}}, "caveats": ["The barriers rest on the dipoles of the film's faces, which the potential and the assumed amount of hydrogen set, and the standard errors leave that out. The potential feels no long-range field, and nothing keeps a film unpolarised. So a stack's barriers are for the film's middle, between faces whose own can differ by 2 eV. An insulator that is grown on a sheet may meet it quite differently, and its screening of the sheet's gap isn't included.", "A stack has a gap if r²SCAN gives it over 0.3 eV at its one k-point. The others are averaged in, and the mean is unsound if they are the majority.", "By our own rule, a cell is partly crystallised if its cations' strongest Bragg peak is over half a perfect crystal's. Glassy ones have 0.15 to 0.4 of it, and some lie between.", "The hybrid's gaps of these glasses can miss those of real films by about 2 eV either way. Silica's is 9.9 eV against a measured 8.9 (Afanas'ev and Stesmans, 2000).", "The quick quench leaves defects in some films, such as molecules of water, or silicon with under four anions."], "this_stack": {"electron_barrier_ev": 2.019, "hole_barrier_ev": 1.556, "r2scan_gap_at_one_k_point_ev": 1.658}, "mean_of_all_stacks": {"electron_barrier_ev": 1.534, "hole_barrier_ev": 2.04, "percent_with_a_gap": 100.0}, "partly_crystallised": false, "strongest_bragg_peak_of_the_cations": 0.23, "closest_pair_across_without_hydrogen": {"atoms": "Se–O", "angstrom": 3.01}, "hydrogens_on_no_anion": 0, "oxygens_with_two_or_more_hydrogens": 0, "quench_ps": 15.6, "structure_from_learned_potential": {"lattice_angstrom": [[11.424, 0.0, 0.0], [-5.712, 9.894, 0.0], [0.0, 0.0, 25.841]], "sites_fractional": [["W", 0.1841, 0.6781, 0.0612], ["Se", 0.849, 0.3444, 0.9977], ["Se", 0.85, 0.3452, 0.1266], ["W", 0.3527, 0.0125, 0.0619], ["Se", 0.016, 0.6784, 0.9974], ["Se", 0.0185, 0.6792, 0.125], ["W", 0.1833, 0.1816, 0.0618], ["Se", 0.849, 0.844, 0.9982], ["Se", 0.8496, 0.8448, 0.127], ["W", 0.3495, 0.5115, 0.0616], ["Se", 0.0155, 0.1781, 0.9979], ["Se", 0.0164, 0.1789, 0.1267], ["W", 0.5167, 0.8447, 0.0618], ["Se", 0.1826, 0.5107, 0.9972], ["Se", 0.183, 0.5118, 0.126], ["W", 0.5162, 0.3443, 0.0621], ["Se", 0.1843, 0.0129, 0.9993], ["Se", 0.1829, 0.0139, 0.1244], ["W", 0.6828, 0.6782, 0.0625], ["Se", 0.351, 0.3457, 0.9969], ["Se", 0.35, 0.3455, 0.1259], ["W", 0.8494, 0.0113, 0.0627], ["Se", 0.5172, 0.6781, 0.9975], ["Se", 0.5153, 0.6779, 0.1265], ["W", 0.6826, 0.1786, 0.0625], ["Se", 0.3505, 0.8453, 0.9971], ["Se", 0.3504, 0.844, 0.1255], ["W", 0.8493, 0.5111, 0.0619], ["Se", 0.5174, 0.1788, 0.9975], ["Se", 0.5159, 0.1779, 0.1271], ["W", 0.0147, 0.8443, 0.062], ["Se", 0.6828, 0.5116, 0.9979], ["Se", 0.6827, 0.5113, 0.1265], ["W", 0.0161, 0.3449, 0.0621], ["Se", 0.6829, 0.0122, 0.9984], ["Se", 0.6825, 0.0112, 0.1268], ["O", 0.0942, 0.1458, 0.4366], ["O", 0.5591, 0.708, 0.5618], ["Mg", 0.9831, 0.287, 0.6944], ["O", 0.3936, 0.6426, 0.7071], ["O", 0.0074, 0.1084, 0.536], ["Mg", 0.4736, 0.4936, 0.8224], ["O", 0.2842, 0.5436, 0.3283], ["Mg", 0.8821, 0.4707, 0.653], ["Mg", 0.0967, 0.292, 0.4864], ["O", 0.482, 0.3878, 0.5665], ["O", 0.2028, 0.6902, 0.8315], ["Mg", 0.6126, 0.1835, 0.6868], ["Mg", 0.5398, 0.5178, 0.3356], ["O", 0.1008, 0.9303, 0.8808], ["Mg", 0.7932, 0.9788, 0.7441], ["O", 0.4751, 0.9605, 0.5346], ["Mg", 0.3534, 0.173, 0.7766], ["Ga", 0.0417, 0.9565, 0.7587], ["Mg", 0.4195, 0.6649, 0.4082], ["O", 0.1563, 0.9749, 0.3812], ["Ga", 0.6343, 0.3408, 0.7987], ["Mg", 0.6351, 0.8288, 0.3065], ["O", 0.7076, 0.5106, 0.3216], ["O", 0.5641, 0.1026, 0.4234], ["Mg", 0.8596, 0.3428, 0.7629], ["O", 0.1725, 0.3063, 0.7013], ["Ga", 0.9219, 0.0017, 0.4805], ["O", 0.5064, 0.0011, 0.7205], ["O", 0.9546, 0.1582, 0.6378], ["Ga", 0.9092, 0.1735, 0.5711], ["Mg", 0.6029, 0.8744, 0.5252], ["O", 0.6671, 0.9639, 0.8052], ["Mg", 0.8933, 0.7798, 0.6687], ["O", 0.9412, 0.81, 0.2877], ["Mg", 0.6741, 0.4872, 0.7085], ["O", 0.2364, 0.3792, 0.5453], ["O", 0.1433, 0.8397, 0.5838], ["Mg", 0.2751, 0.1258, 0.3329], ["Mg", 0.0582, 0.956, 0.5666], ["O", 0.5838, 0.6419, 0.2709], ["Mg", 0.7338, 0.7689, 0.4145], ["Mg", 0.3524, 0.8981, 0.2739], ["Mg", 0.6074, 0.1322, 0.5678], ["Ga", 0.1693, 0.6059, 0.3426], ["O", 0.2152, 0.8751, 0.2242], ["Mg", 0.8063, 0.6973, 0.7882], ["O", 0.3442, 0.8475, 0.6343], ["O", 0.0353, 0.9165, 0.4887], ["O", 0.4543, 0.8001, 0.2565], ["Mg", 0.406, 0.5566, 0.5277], ["O", 0.76, 0.8416, 0.4862], ["O", 0.8751, 0.8573, 0.6019], ["O", 0.5803, 0.6952, 0.3703], ["O", 0.8321, 0.9918, 0.8889], ["Ga", 0.3227, 0.9375, 0.7326], ["Ga", 0.3984, 0.3644, 0.4288], ["Mg", 0.5787, 0.125, 0.3439], ["Mg", 0.7576, 0.6484, 0.2678], ["O", 0.2729, 0.4089, 0.2453], ["Mg", 0.4729, 0.8388, 0.6808], ["O", 0.0665, 0.4186, 0.442], ["Mg", 0.266, 0.8841, 0.3783], ["O", 0.3899, 0.0391, 0.3253], ["Mg", 0.8254, 0.1328, 0.8323], ["O", 0.2678, 0.6371, 0.5257], ["Mg", 0.0588, 0.7429, 0.2624], ["O", 0.8481, 0.0954, 0.4408], ["Mg", 0.1154, 0.1361, 0.6612], ["O", 0.304, 0.4587, 0.7872], ["O", 0.2229, 0.1256, 0.5985], ["Ga", 0.1606, 0.5962, 0.4654], ["Mg", 0.976, 0.8321, 0.3638], ["O", 0.9156, 0.1847, 0.7617], ["Mg", 0.1394, 0.4759, 0.5691], ["O", 0.2552, 0.0373, 0.7025], ["Mg", 0.5009, 0.3313, 0.6374], ["Ga", 0.9559, 0.9815, 0.2865], ["O", 0.6431, 0.9905, 0.34], ["Mg", 0.1195, 0.2752, 0.7828], ["O", 0.3559, 0.0021, 0.8019], ["Ga", 0.1908, 0.0378, 0.4504], ["O", 0.8563, 0.6951, 0.411], ["Mg", 0.1811, 0.8546, 0.8325], ["Mg", 0.2428, 0.608, 0.7661], ["Mg", 0.7073, 0.842, 0.8418], ["Mg", 0.3033, 0.8111, 0.5612], ["O", 0.3832, 0.5071, 0.4527], ["Mg", 0.5835, 0.6772, 0.6893], ["Mg", 0.3109, 0.0139, 0.6274], ["Ga", 0.9677, 0.1127, 0.3863], ["Mg", 0.3949, 0.5975, 0.2627], ["O", 0.9741, 0.3313, 0.5377], ["Mg", 0.0187, 0.6379, 0.7493], ["Mg", 0.9969, 0.6537, 0.5678], ["Mg", 0.0159, 0.035, 0.8551], ["O", 0.9821, 0.2394, 0.3403], ["Mg", 0.8186, 0.4374, 0.2943], ["O", 0.8834, 0.579, 0.2375], ["O", 0.8788, 0.9346, 0.3644], ["Mg", 0.6755, 0.4413, 0.5599], ["O", 0.505, 0.1593, 0.6238], ["O", 0.8056, 0.975, 0.2633], ["O", 0.1958, 0.7665, 0.3148], ["O", 0.2221, 0.7538, 0.7298], ["O", 0.0243, 0.795, 0.7833], ["O", 0.7285, 0.0422, 0.5723], ["O", 0.0311, 0.2297, 0.8548], ["O", 0.5211, 0.8476, 0.4509], ["Ga", 0.3088, 0.2649, 0.5492], ["O", 0.9717, 0.9701, 0.6974], ["O", 0.9879, 0.5094, 0.3342], ["O", 0.3514, 0.3257, 0.357], ["O", 0.9687, 0.6621, 0.678], ["Mg", 0.8005, 0.1257, 0.2984], ["O", 0.793, 0.4971, 0.7746], ["O", 0.1238, 0.1243, 0.2955], ["O", 0.4858, 0.4647, 0.6855], ["O", 0.3245, 0.2104, 0.4789], ["O", 0.8795, 0.9126, 0.799], ["O", 0.7073, 0.2285, 0.8134], ["O", 0.2787, 0.9299, 0.4544], ["Ga", 0.3361, 0.4582, 0.7139], ["O", 0.6414, 0.6551, 0.8296], ["Mg", 0.7546, 0.5049, 0.3936], ["O", 0.7414, 0.6807, 0.7162], ["O", 0.5504, 0.281, 0.7327], ["O", 0.2521, 0.6947, 0.4068], ["O", 0.8195, 0.6226, 0.5392], ["Mg", 0.6209, 0.2783, 0.4547], ["Mg", 0.7973, 0.9636, 0.631], ["Mg", 0.9332, 0.3586, 0.3822], ["Mg", 0.6662, 0.0017, 0.4132], ["Mg", 0.7393, 0.7351, 0.5523], ["O", 0.0178, 0.6058, 0.4945], ["Ga", 0.4466, 0.9594, 0.4654], ["Mg", 0.8861, 0.3957, 0.49], ["O", 0.7363, 0.2504, 0.3042], ["O", 0.4809, 0.329, 0.8251], ["O", 0.6958, 0.2996, 0.5249], ["O", 0.6637, 0.877, 0.684], ["Mg", 0.9333, 0.7143, 0.4777], ["Mg", 0.1559, 0.7186, 0.6553], ["O", 0.7036, 0.4472, 0.6363], ["O", 0.8002, 0.3762, 0.4224], ["O", 0.8131, 0.2971, 0.6884], ["Mg", 0.5518, 0.0385, 0.7946], ["O", 0.0544, 0.5483, 0.612], ["O", 0.0484, 0.4757, 0.7465], ["O", 0.5746, 0.408, 0.4255], ["Mg", 0.1917, 0.3296, 0.3138], ["O", 0.1566, 0.1181, 0.7927], ["H", 0.2769, 0.3556, 0.2175], ["H", 0.8805, 0.5523, 0.2021], ["H", 0.5037, 0.8322, 0.2245], ["H", 0.2169, 0.9368, 0.1988], ["H", 0.062, 0.2769, 0.8871], ["H", 0.8199, 0.0014, 0.9251], ["H", 0.1307, 0.9455, 0.9161], ["H", 0.1798, 0.6364, 0.8624]]}, "structure_after_r2scan": {"lattice_angstrom": [[11.424, 0.0, 0.0], [-5.712, 9.894, 0.0], [0.0, 0.0, 25.841]], "sites_fractional": [["W", 0.2289, 0.7294, 0.0616], ["Se", 0.8955, 0.3953, 0.9969], ["Se", 0.8955, 0.3958, 0.1262], ["W", 0.3974, 0.0631, 0.0619], ["Se", 0.0623, 0.7295, 0.9966], ["Se", 0.061, 0.7272, 0.1256], ["W", 0.229, 0.2313, 0.0618], ["Se", 0.8967, 0.8951, 0.9977], ["Se", 0.8957, 0.8953, 0.1272], ["W", 0.396, 0.5632, 0.0616], ["Se", 0.0614, 0.2288, 0.9973], ["Se", 0.0619, 0.2294, 0.1269], ["W", 0.5617, 0.8955, 0.0617], ["Se", 0.2287, 0.5624, 0.9971], ["Se", 0.2292, 0.5632, 0.1265], ["W", 0.5614, 0.395, 0.0612], ["Se", 0.2299, 0.0638, 0.9983], ["Se", 0.2296, 0.0645, 0.1257], ["W", 0.729, 0.7298, 0.0618], ["Se", 0.3953, 0.3965, 0.9966], ["Se", 0.3966, 0.3969, 0.1262], ["W", 0.8958, 0.0619, 0.0624], ["Se", 0.5628, 0.7298, 0.9968], ["Se", 0.5623, 0.7295, 0.1265], ["W", 0.7284, 0.2297, 0.0619], ["Se", 0.3955, 0.8961, 0.9968], ["Se", 0.3958, 0.8957, 0.1264], ["W", 0.895, 0.5621, 0.061], ["Se", 0.5625, 0.2291, 0.9967], ["Se", 0.5624, 0.2299, 0.1268], ["W", 0.0619, 0.895, 0.0621], ["Se", 0.7282, 0.5628, 0.9966], ["Se", 0.7274, 0.562, 0.1256], ["W", 0.0623, 0.3958, 0.0619], ["Se", 0.7285, 0.0631, 0.998], ["Se", 0.7284, 0.0624, 0.1267], ["O", 0.0793, 0.1319, 0.4357], ["O", 0.5457, 0.6959, 0.5607], ["Mg", 0.972, 0.2785, 0.6946], ["O", 0.3853, 0.6315, 0.7088], ["O", 0.9931, 0.0973, 0.5357], ["Mg", 0.4678, 0.4831, 0.8237], ["O", 0.2699, 0.5286, 0.3279], ["Mg", 0.8698, 0.4602, 0.654], ["Mg", 0.0844, 0.279, 0.4863], ["O", 0.4692, 0.3747, 0.5661], ["O", 0.2013, 0.6802, 0.8354], ["Mg", 0.5996, 0.1748, 0.6884], ["Mg", 0.5306, 0.5032, 0.3369], ["O", 0.1047, 0.9277, 0.8841], ["Mg", 0.7943, 0.9669, 0.7435], ["O", 0.4598, 0.9485, 0.5341], ["Mg", 0.3533, 0.1673, 0.785], ["Ga", 0.0565, 0.9499, 0.753], ["Mg", 0.4075, 0.6532, 0.4083], ["O", 0.1421, 0.9622, 0.3793], ["Ga", 0.6312, 0.3334, 0.8025], ["Mg", 0.6252, 0.8162, 0.3064], ["O", 0.6998, 0.4989, 0.3208], ["O", 0.5473, 0.089, 0.4218], ["Mg", 0.8525, 0.3325, 0.7647], ["O", 0.1616, 0.2969, 0.7001], ["Ga", 0.9082, 0.9891, 0.4807], ["O", 0.4961, 0.9907, 0.7211], ["O", 0.9385, 0.1481, 0.6373], ["Ga", 0.8933, 0.1617, 0.5703], ["Mg", 0.5891, 0.8621, 0.5242], ["O", 0.661, 0.9533, 0.8047], ["Mg", 0.8827, 0.7694, 0.6687], ["O", 0.9297, 0.7991, 0.2858], ["Mg", 0.6625, 0.4742, 0.7104], ["O", 0.2234, 0.3661, 0.5451], ["O", 0.1318, 0.8292, 0.5828], ["Mg", 0.2617, 0.1142, 0.3317], ["Mg", 0.0456, 0.9443, 0.5663], ["O", 0.5727, 0.6278, 0.2701], ["Mg", 0.7208, 0.7554, 0.4148], ["Mg", 0.3426, 0.8863, 0.2724], ["Mg", 0.5898, 0.1189, 0.5685], ["Ga", 0.1568, 0.5931, 0.3423], ["O", 0.2095, 0.877, 0.2215], ["Mg", 0.804, 0.6929, 0.7884], ["O", 0.3318, 0.8336, 0.6351], ["O", 0.0223, 0.9052, 0.4884], ["O", 0.4379, 0.7827, 0.2546], ["Mg", 0.3928, 0.5443, 0.5273], ["O", 0.7473, 0.8282, 0.4859], ["O", 0.8623, 0.846, 0.6016], ["O", 0.5684, 0.6829, 0.3697], ["O", 0.8261, 0.9801, 0.8886], ["Ga", 0.3138, 0.9232, 0.7354], ["Ga", 0.3848, 0.3511, 0.4283], ["Mg", 0.5656, 0.1142, 0.3418], ["Mg", 0.7476, 0.6352, 0.2673], ["O", 0.2552, 0.3968, 0.2434], ["Mg", 0.4635, 0.8278, 0.6816], ["O", 0.0588, 0.4072, 0.4416], ["Mg", 0.2542, 0.8733, 0.3766], ["O", 0.3763, 0.0268, 0.3233], ["Mg", 0.8204, 0.1204, 0.8318], ["O", 0.2545, 0.6241, 0.5253], ["Mg", 0.0515, 0.7389, 0.26], ["O", 0.8316, 0.0797, 0.44], ["Mg", 0.0975, 0.1279, 0.6589], ["O", 0.2967, 0.4434, 0.788], ["O", 0.2092, 0.1138, 0.599], ["Ga", 0.1487, 0.5848, 0.4651], ["Mg", 0.9626, 0.818, 0.3626], ["O", 0.9093, 0.1745, 0.7617], ["Mg", 0.1258, 0.4622, 0.5691], ["O", 0.2246, 0.0019, 0.7046], ["Mg", 0.4862, 0.3209, 0.6372], ["Ga", 0.9429, 0.9705, 0.2866], ["O", 0.6296, 0.9783, 0.3384], ["Mg", 0.1119, 0.2613, 0.7819], ["O", 0.35, 0.9913, 0.8044], ["Ga", 0.1764, 0.0249, 0.4491], ["O", 0.8445, 0.6827, 0.4106], ["Mg", 0.1752, 0.8418, 0.835], ["Mg", 0.2341, 0.5955, 0.7684], ["Mg", 0.7024, 0.8324, 0.8409], ["Mg", 0.2907, 0.7978, 0.5619], ["O", 0.3731, 0.4955, 0.4522], ["Mg", 0.5744, 0.6659, 0.6925], ["Mg", 0.2937, 0.9972, 0.6285], ["Ga", 0.9514, 0.0982, 0.3862], ["Mg", 0.3827, 0.5822, 0.2637], ["O", 0.9605, 0.3198, 0.5369], ["Mg", 0.0086, 0.626, 0.7504], ["Mg", 0.9864, 0.6427, 0.5682], ["Mg", 0.0102, 0.0188, 0.8518], ["O", 0.9662, 0.2243, 0.3397], ["Mg", 0.8102, 0.4244, 0.2935], ["O", 0.8803, 0.57, 0.2364], ["O", 0.8664, 0.9216, 0.3621], ["Mg", 0.663, 0.4286, 0.5606], ["O", 0.4878, 0.1461, 0.6258], ["O", 0.7932, 0.963, 0.2613], ["O", 0.1842, 0.7526, 0.3121], ["O", 0.2142, 0.7397, 0.7322], ["O", 0.0232, 0.7872, 0.7848], ["O", 0.7128, 0.0295, 0.5717], ["O", 0.0264, 0.2159, 0.8542], ["O", 0.5066, 0.8352, 0.4501], ["Ga", 0.2958, 0.2519, 0.5489], ["O", 0.9621, 0.9608, 0.6975], ["O", 0.9753, 0.4935, 0.3352], ["O", 0.3371, 0.3122, 0.3563], ["O", 0.9596, 0.652, 0.6791], ["Mg", 0.7866, 0.1136, 0.2965], ["O", 0.7864, 0.4873, 0.7762], ["O", 0.113, 0.1127, 0.2921], ["O", 0.4763, 0.4519, 0.6876], ["O", 0.3102, 0.1979, 0.4781], ["O", 0.8748, 0.9002, 0.7989], ["O", 0.7026, 0.2192, 0.8162], ["O", 0.2635, 0.917, 0.4527], ["Ga", 0.3257, 0.4464, 0.7146], ["O", 0.6358, 0.6446, 0.8302], ["Mg", 0.7457, 0.4919, 0.3929], ["O", 0.7334, 0.669, 0.717], ["O", 0.5379, 0.2669, 0.7383], ["O", 0.2393, 0.6834, 0.4059], ["O", 0.8071, 0.6097, 0.5394], ["Mg", 0.6067, 0.2647, 0.4538], ["Mg", 0.7819, 0.9509, 0.6302], ["Mg", 0.9261, 0.3467, 0.3842], ["Mg", 0.65, 0.9892, 0.4119], ["Mg", 0.7257, 0.7221, 0.5524], ["O", 0.0049, 0.5934, 0.4939], ["Ga", 0.4307, 0.946, 0.4648], ["Mg", 0.8707, 0.3843, 0.4905], ["O", 0.7172, 0.2348, 0.2977], ["O", 0.4803, 0.3214, 0.8324], ["O", 0.68, 0.286, 0.5246], ["O", 0.654, 0.8644, 0.6847], ["Mg", 0.9219, 0.7036, 0.4778], ["Mg", 0.1464, 0.7026, 0.6578], ["O", 0.6893, 0.4323, 0.6374], ["O", 0.7874, 0.3604, 0.4219], ["O", 0.8007, 0.288, 0.6905], ["Mg", 0.548, 0.0299, 0.795], ["O", 0.0426, 0.5355, 0.6125], ["O", 0.0405, 0.4651, 0.7475], ["O", 0.5618, 0.3954, 0.4226], ["Mg", 0.1779, 0.3169, 0.3135], ["O", 0.1549, 0.1086, 0.7921], ["H", 0.2562, 0.3367, 0.2178], ["H", 0.8776, 0.5354, 0.2022], ["H", 0.4935, 0.8155, 0.224], ["H", 0.2108, 0.9578, 0.2104], ["H", 0.0631, 0.2645, 0.8859], ["H", 0.8188, 0.9998, 0.9241], ["H", 0.1677, 0.9809, 0.9108], ["H", 0.1819, 0.6265, 0.8662]]}, "definitions": "The barrier for holes is the channel's valence edge less the insulator's, and that for electrons is the insulator's conduction edge less the channel's. By our own rule, the glass's valence edge passes over one filled level for every 20 anions, which in oxides usually puts it 0.2 to 0.7 eV under the highest, and with nitrogen can put it further. Its conduction edge passes over up to as many empty levels that are spread over fewer than ten atoms.", "run_times": ["r²SCAN and HSE06 on the channel in our DFT code, 2 runs (3 to 12 atoms): 24 to 45 s each on 16 vCPUs (AMD EPYC, Intel Xeon).", "melt, quench and vibrations of the glass with PET-MAD, 6 runs (126 atoms): 2,726 to 3,379 s each on 4 vCPUs (AMD EPYC).", "r²SCAN relaxation of the glass in our DFT code, 6 runs (126 atoms): 96 to 227 s each on 16 vCPUs (AMD EPYC).", "levels of the glass in our DFT code, once with HSE06 and twice with dielectric-dependent PBE0, 6 runs (126 atoms): 321 to 551 s each on 16 vCPUs (AMD EPYC).", "melt and quench of the film with PET-MAD, 16 runs (159 atoms): 1,903 to 3,832 s each on 4 vCPUs (AMD EPYC).", "relaxation of the sheet on the film with PET-MAD and D3, 16 runs (195 atoms): 452 to 760 s each on 4 vCPUs (AMD EPYC).", "r²SCAN+rVV10 relaxation of the stack in our DFT code, 16 runs (195 atoms): 82 to 324 s each on 16 vCPUs (AMD EPYC, Intel Xeon)."]}